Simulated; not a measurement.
{"formula": "LiYW2O8", "space_group": "P2/c", "property": "surface energy and band edges", "of": {"face": "(0 1 1)", "termination": "O, with half a plane of Li2O2 at 0.11 Å and W at 0.95 Å beneath it as cut"}, "method": {"name": "r²SCAN on a slab, with HSE06 for the band edges that are marked so", "program": "dft", "known_error": "In our tests on ten faces, ionisation energies were on average 0.4 eV off in HSE06 and 0.8 in r²SCAN, and up to 1.1 and 1.7 too low (MgO), and seven faces' affinities 0.3 and 0.4 eV off on average, and up to 0.9 and 1.2; the surface energy is untested."}, "notes": ["The cut isn't flat, but goes round some atoms.", "The slab is bare and stoichiometric. A learned potential (PET-OMat) chose its cut and starting positions, from which r²SCAN relaxed it, with its middle held. A reconstruction may have been missed.", "The values leave out spin–orbit coupling.", "The remaining notes are on the crystal's structure and ground state.", "In a wide-gap oxide of Ti, V, Nb, Ta, Mo or W, the gap in r²SCAN is typically 0 to 15% below the measured edge of absorption, by our tests."], "caution": "Some of these results are doubtful; see the notes after them.", "structure": {"cell": {"a": 4.973, "b": 5.891, "c": 10.895, "beta": 113.89}, "sites": [["Li", "2e", 0, 0.2466, 0.25], ["Y", "2f", 0.5, 0.8113, 0.25], ["W", "4g", 0.266, 0.3204, 0.018], ["O", "4g", 0.1489, 0.3923, 0.5954], ["O", "4g", 0.2256, 0.1309, 0.1363], ["O", "4g", 0.2861, 0.1334, 0.893], ["O", "4g", 0.3515, 0.4132, 0.387]], "relaxed_in": "r²SCAN", "starting_structure": "a calculated one from the Materials Project", "slab": {"atoms": 96, "thickness_A": 20.3, "surface_cell": {"a": 4.97, "b": 11.59, "gamma": 92.8}}}, "values": {"surface_energy_J_per_m2": 0.57, "ionisation_energy_eV": 7.99, "electron_affinity_eV": 3.93, "ionisation_energy_hse06_eV": 8.76, "electron_affinity_hse06_eV": 3.64, "gap_at_face_eV": 4.05, "tensile_surface_stress_averaged_over_directions_N_per_m": 1.3, "outer_atoms_move_out_from_slab_middle_A": {"O": 0.0}}, "ground_state": {"method": "r²SCAN", "program": "dft", "energy_above_hull_meV_per_atom": 0, "magnetic_order": "none"}, "notes_on_the_results": {"notes": ["Relaxing moves O atoms by up to 2.2 Å, so the values are of a face that has rearranged, and may no longer end as it was cut.", "The cut breaks 6.9 Li–O (2.03 to 2.09 Å), 6.9 W–O (2.08 to 2.27 Å) and 3.5 Y–O (2.36 Å) bonds per nm², besides 6.9 Li–O (2.77 Å) contacts, for the two new faces together.", "Another cut of this face gives 0.57 J/m²."]}, "run_times": {"this_property": ["The learned potential PET-OMat, first guess at the structure, which DFT may not use (24 atoms): 11 s on 4 vCPUs (AMD EPYC).", "The learned potential PET-OMat, screening and relaxations of candidate slabs, 4 runs: from 2.0 min (at most 128 atoms, 1 face) to 15 min (at most 128 atoms, 14 faces) on 16 vCPUs (AMD EPYC), summing to 25 min.", "r²SCAN relaxation in a fixed cell, 10 runs (cell with vacuum): from 17 s (48 atoms, 8 k-points, 6 steps) to 81 s (120 atoms, 6 k-points, 8 steps) on 16 vCPUs (AMD EPYC), summing to 7.6 min.", "r²SCAN single point, 14 runs (cell with vacuum): from 14 s (48 atoms, 15 k-points) to 63 s (120 atoms, 8 k-points) on 16 vCPUs (AMD EPYC), summing to 6.2 min.", "r²SCAN single point, 4 runs: from 11 s (24 atoms, 50 k-points) to 19 s (48 atoms, 6 k-points, cell with vacuum) on 4 vCPUs (AMD EPYC), summing to 55 s.", "r²SCAN single point with band energies, 5 runs (bands at 22 k-points, cell with vacuum): from 46 s (72 atoms, 15 k-points) to 83 s (120 atoms, 8 k-points) on 16 vCPUs (AMD EPYC), summing to 5.2 min.", "r²SCAN single point with band energies, 2 runs (24 atoms, bands at 1 k-point): 7 s (16 k-points) and 10 s (30 k-points) on 4 vCPUs (AMD EPYC).", "HSE06 single point with band energies (24 atoms, 16 k-points, bands at 2 k-points): 15 s on 16 vCPUs (AMD EPYC).", "HSE06 single point, 5 runs (6 k-points, cell with vacuum): from 48 s (48 atoms) to 2.2 min (72 atoms) on 16 vCPUs (AMD EPYC), summing to 9.2 min.", "Together these used 14 vCPU-hours.", "These runs were for 5 cuts of its faces together."]}}